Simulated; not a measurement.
{"formula": "Cu2HgGeSe2S2", "space_group": "C2", "property": "point defect", "of": {"defect": "S vacancy"}, "method": {"name": "HSE06 supercell at one k-point, with the atoms held where r²SCAN left them after a search in PBEsol, and corrected for its size", "program": "VASP 6.6.1, with our DFT code for the band gap and the permittivities, and pydefect 0.10.1 for the correction", "known_error": "Seven anion vacancies' levels were 0.5 eV from measured ones on average; those tests had no host whose gap r²SCAN closes."}, "notes": ["The remaining notes are on the crystal's structure and ground state.", "The ground state's two gaps alone don't show whether spin–orbit coupling has inverted the bands.", "r²SCAN puts Cu's and Ag's filled d levels too high, so such a compound's gap is typically 0.6 to 1.1 eV too narrow, and can close."], "caution": "Some of these results are doubtful; see the notes after them.", "values": {"host_band_gap_eV": 0.76, "stable_charges": [0], "transition_levels": []}, "structure": {"cell": {"a": 12.11, "b": 5.64, "c": 5.656, "beta": 117.1}, "sites": [["Cu", "4c", 0.2505, 0, 0.2803], ["Hg", "2a", 0, 0.5024, 0], ["Ge", "2b", 0, 0.0176, 0.5], ["Se", "4c", 0.1398, 0.7805, 0.8652], ["S", "4c", 0.1323, 0.234, 0.4036]], "relaxed_in": "r²SCAN", "starting_structure": "a calculated one from the Open Quantum Materials Database"}, "ground_state": {"method": "r²SCAN", "program": "our DFT code", "energy_above_hull_meV_per_atom": 19, "magnetic_order": "none"}, "notes_on_the_results": {"notes": ["Charges from +2 to −2 were calculated, in a supercell of 48 atoms whose images lie 10.4 Å apart. There, at one mean-value k-point, away from Γ, VASP relaxed twelve defect structures with PBEsol, and then, with r²SCAN, the best at each charge that the defect held. A relaxation stops, often at its first step in the second functional, once it is predicted to gain under 4 meV more in the first or 8 meV in the second, and that gain is counted. One that runs out of steps may have up to 50 meV left. The size correction (after Kumagai and Oba) uses a static permittivity of 13.8 to 16.2 by axis, from our DFT code's perturbation theory with r²SCAN. That functional gives this crystal a direct gap of only 0.06 eV, so the permittivity is a rough one, from a coarse k-mesh that avoids the points of high symmetry.", "VASP then ran HSE06 on three of the defect's structures and on the perfect cell, with the atoms held. Those are the states that were stable in r²SCAN or might become so, and the hybrid hasn't tested any other charge. The valence-band top is the perfect cell's highest level, moved by r²SCAN's step from its k-point to the true top, and the gap of 0.8 eV is HSE06's by our DFT code. Spin–orbit coupling is left out, and may narrow that gap by up to a few tenths of an eV.", "The defect is neutral at every Fermi level, with no level found in the gap. No positive state was found to be stable in the gap. No negative state was found to be stable in the gap (though the crossing (0/−1) lies only 0.32 eV inside the conduction band).", "Counting from the valence-band top, the study from r²SCAN's energies, in the same gap, has no level in the gap.", "At a charge of 0, its 2 nearest Cu (at first 2.27 Å away) move about 0.7 Å outwards, its nearest Ge (at first 2.27 Å away) moves about 0.25 Å inwards, and its nearest Hg (at first 2.60 Å away) moves about 0.9 Å inwards."]}, "run_times": {"this_property": ["Our DFT code, r²SCAN single point (8 atoms, 60 k-points): 12 s on 4 vCPUs (AMD EPYC).", "Our DFT code, HSE06 single point with band energies, 2 runs (8 atoms, 5×5×5 k-mesh): 2.3 min (bands at 1 k-point) and 3.5 min (bands at 5 k-points) on 16 vCPUs (AMD EPYC).", "Our DFT code, HSE06 single point (8 atoms, 5×5×5 k-mesh): 1.7 min on 16 vCPUs (AMD EPYC).", "Our DFT code, r²SCAN single point with band energies (8 atoms, 5×5×5 k-mesh, bands at 4 k-points): 12 s on 4 vCPUs (AMD EPYC).", "Our DFT code, r²SCAN DFPT permittivity and Born charges with their ground state (8 atoms, 48 k-points): 2.6 min on 16 vCPUs (AMD EPYC).", "Our DFT code, r²SCAN DFPT Γ-point phonons with their ground state (8 atoms, 48 k-points): 14 min on 16 vCPUs (AMD EPYC).", "pydefect, finite-size charge corrections, 13 runs: 1 to 3 s each on 4 vCPUs (AMD EPYC), summing to 27 s.", "Its runs, timed or not, include those on the perfect crystal, and the semilocal search for the defect's structures."]}}